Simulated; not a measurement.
{"formula": "Sm2MoO6", "space_group": "C2/c", "property": "lattice thermal conductivity", "of": {"temperature_K": 600}, "method": {"name": "the phonons' Boltzmann equation with three-phonon, four-phonon and isotope scattering, and wave-like tunnelling between branches, on forces from r²SCAN", "program": "Our DFT code, phono3py 4.13 and FourPhonon 1.3, with our own scripts for the force constants", "known_error": "In our test of r²SCAN near 300 K on 7 crystals with such strongly damped phonons, it was typically a factor of 1.4 from the measured value, and mostly too low."}, "notes": ["The crystal is taken as perfectly ordered, and any mixing of its elements on one kind of site, as in a solid solution, would usually lower the conductivity, and greatly if their masses differ widely.", "The conductivity is a mean over directions, for the perfect lattice as it is at 0 K, whether or not that survives to this temperature.", "The force constants were fitted to the forces in 70 randomly displaced supercells, with Born charges found by perturbation theory in our DFT code with r²SCAN.", "The strongest bonds set the cubic forces' share, which says little of a loosely held atom.", "The carriers' medians are weighted by the heat that each mode carries, and that of the free path needn't be the product of the other two. These medians follow whichever modes still carry the heat, so more scattering can raise them.", "Branches are counted from the lowest at each wavevector.", "The phonons' mesh has 126 wavevectors, and a listed mode's share of the heat is that of all its equivalent wavevectors together. The modes nearest Γ also stand for the longer waves that the mesh misses, so their shares, and those of the lowest frequencies, depend on the mesh.", "Tunnelling between branches is in the conductivity, and is left out of the shares of the heat and of the medians.", "The 4f levels of Sm, which scatter phonons and hold heat in a real crystal, are left out.", "An element's sites are numbered in the order in which the structure lists them.", "Wavevectors q are in the reciprocal axes of the conventional cell.", "Our tests of these vibrations against measurement had no crystal with a partly filled 4f shell in the core.", "The remaining notes are on the crystal's structure and ground state.", "Sm is calculated as trivalent, with its 4f electrons held in the core, so their moment and levels are left out. Its PAW file is pslibrary's, regenerated with an added f projector that was set by agreement with VASP.", "Sm's empty 4f level may really lie below the conduction band, and narrow the gap.", "The gap in r²SCAN is usually too narrow, unless a real 4f level lies inside it."], "caution": "Some of these results are doubtful; see the notes after them.", "structure": {"cell": {"a": 16.617, "b": 11.277, "c": 5.465, "beta": 108.17}, "sites": [["Sm", "4e", 0, 0.1098, 0.25], ["Sm", "4e", 0, 0.6336, 0.25], ["Sm", "8f", 0.1703, 0.1167, 0.8813], ["Mo", "8f", 0.1537, 0.3577, 0.4392], ["O", "8f", 0.0742, 0.2379, 0.5849], ["O", "8f", 0.0808, 0.4659, 0.4824], ["O", "8f", 0.0923, 0.017, 0.0795], ["O", "8f", 0.1063, 0.2796, 0.1388], ["O", "8f", 0.2276, 0.2981, 0.7337], ["O", "8f", 0.2325, 0.4457, 0.3618]], "relaxed_in": "r²SCAN", "starting_structure": "a calculated one from the Materials Project"}, "values": {"conductivity_W_per_m_K": 1.7, "conductivity_by_axis_W_per_m_K": {"a": 1.7, "b": 1.6, "c": 2.0}, "isotopically_pure_conductivity_W_per_m_K": 1.8, "conductivity_in_100_nm_grains_W_per_m_K": 1.6, "conductivity_by_axis_within_one_100_nm_grain_W_per_m_K": {"a": 1.6, "b": 1.4, "c": 1.8}, "frequency_below_which_heat_is_carried_in_100_nm_grains_cm-1": {"50%": 56, "90%": 319}, "percent_of_heat_by_the_lowest_three_branches_in_100_nm_grains": 62, "lattice_thermal_diffusivity_mm2_per_s": 0.62, "isochoric_heat_capacity_MJ_per_m3_K": 2.84, "heat_carriers": {"median_free_path_nm": 10, "median_speed_km_per_s": 2.6, "median_lifetime_ps": 3.9, "percent_of_heat_capacity_that_carries_half_the_heat": 0.57}, "frequency_below_which_heat_is_carried_cm-1": {"50%": 52, "90%": 256}, "percent_of_heat_by_frequency_cm-1": {"0 to 50": 42, "50 to 100": 38, "100 to 150": 6, "150 to 200": 3, "200 to 250": 2, "250 to 300": 1, "300 to 350": 2, "350 to 400": 1, "400 to 450": 1, "450 to 500": 1, "over 500": 5}, "percent_of_heat_by_branch": {"1": 21, "2": 26, "3": 20, "4": 5, "5": 3, "6": 1, "7 to 108": 24}, "modes_that_carry_the_most_heat": [{"branch": 3, "at": "q = (0, 0, 1/7)", "equivalent_wavevectors": 2, "frequency_cm-1": 53, "speed_km_per_s": 5.5, "lifetime_ps": 6.9, "percent_of_heat": 4.7}, {"branch": 3, "at": "q = (0, 1/3, 0)", "equivalent_wavevectors": 2, "frequency_cm-1": 52, "speed_km_per_s": 5.0, "lifetime_ps": 5.3, "percent_of_heat": 3.9}, {"branch": 3, "at": "q = (1/3, 0, 0)", "equivalent_wavevectors": 2, "frequency_cm-1": 39, "speed_km_per_s": 5.3, "lifetime_ps": 7.2, "percent_of_heat": 3.5}, {"branch": 2, "at": "q = (1/3, 1/3, 0)", "equivalent_wavevectors": 4, "frequency_cm-1": 36, "speed_km_per_s": 2.8, "lifetime_ps": 9.0, "percent_of_heat": 3.0}, {"branch": 2, "at": "q = (0, 1/3, 1/7)", "equivalent_wavevectors": 4, "frequency_cm-1": 41, "speed_km_per_s": 2.8, "lifetime_ps": 8.1, "percent_of_heat": 2.6}, {"branch": 2, "at": "q = (1/3, 0, −1/7)", "equivalent_wavevectors": 2, "frequency_cm-1": 28, "speed_km_per_s": 2.8, "lifetime_ps": 13, "percent_of_heat": 2.3}, {"branch": 2, "at": "q = (0, 0, 1/7)", "equivalent_wavevectors": 2, "frequency_cm-1": 28, "speed_km_per_s": 3.0, "lifetime_ps": 11, "percent_of_heat": 2.2}, {"branch": 1, "at": "q = (1/3, 1/3, 0)", "equivalent_wavevectors": 4, "frequency_cm-1": 32, "speed_km_per_s": 2.7, "lifetime_ps": 6.7, "percent_of_heat": 2.2}], "heat_capacity_weighted_anharmonic_linewidth_percent_of_frequency": 5.0, "cubic_forces_at_classical_thermal_displacements_percent_of_harmonic": 20, "four_phonon_percent_of_heat_carrying_phonons_scattering": 9, "tunnelling_percent_of_conductivity": 39}, "ground_state": {"method": "r²SCAN", "program": "our DFT code", "energy_above_hull_meV_per_atom": 0, "magnetic_order_without_4f_moments": "none"}, "notes_on_the_results": {"notes": ["The conductivity would be 6% higher without four-phonon scattering, and unchanged in the relaxation-time approximation.", "Our own correction for the longest sound waves, which phono3py's mesh samples poorly, gives 12% of the conductivity.", "The grains' walls are taken to scatter every phonon. The conductivity in grains includes 0.67 W/(m K) of tunnelling, which was calculated again with the walls' scattering added to the modes' widths. The values by axis within one grain include tunnelling.", "Tunnelling isn't calculated again for the mean values without four-phonon scattering and with one isotope of each element, but is held at 0.67 W/(m K).", "By the fitted force constants, the lowest optical mode at Γ is 76 cm⁻¹, with 82% of its kinetic energy on Sm (77% on Sm3) and 10% on Mo; and the lowest mode of the waves that double the cell, at q = (1/2, 1/2, 0), is 45 cm⁻¹, with 77% of its kinetic energy on Sm (47% on Sm3 and 27% on Sm1), 12% on O and 11% on Mo. A mode can be low because its atoms are heavy, so these shares needn't show which atom is held most loosely.", "At 600 K its phonons are strongly damped. Heat then also shifts their frequencies, which is left out, and can change the value by a third or more.", "A separate calculation of its harmonic spectrum, by frozen waves, found no imaginary mode at its own wavevectors."]}, "run_times": {"this_property": ["Drawing of randomly displaced supercells: 4 s on 4 vCPUs (AMD EPYC).", "Our DFT code, r²SCAN single point, 74 runs: from 7 s (108 atoms, 2 k-points) to 90 s (180 atoms, 4 k-points) on 16 vCPUs, summing to 37 min.", "Our DFT code, r²SCAN DFPT permittivity and Born charges with their ground state (36 atoms, 36 k-points, 288-point k-mesh for the field's response in a reduced basis): 19 min on 16 vCPUs (AMD EPYC).", "phono3py and FourPhonon, phonon Boltzmann transport with three-phonon scattering and randomly sampled four-phonon processes, after a fit of force constants to given forces (36 atoms, 126 three-phonon q-points): 11 min on 16 vCPUs (Intel Xeon).", "Together these used 18 vCPU-hours."]}}